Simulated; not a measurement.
{"formula": "Ba5Sr3Au2", "space_group": "Ibam", "property": "relaxed structure and formation energy", "method": {"name": "r²SCAN", "program": "dft", "known_error": "On alloys and other crystals with few anions or none in our tests, it missed measured formation enthalpies by 0.05 eV per atom and volumes by 1.5% on average. Its competing phases and elements may have used any of our builds. Put on one zero, their energies agreed within 0.13 meV per atom in nine of ten, but about one magnetic run in fifty ended in another state."}, "notes": ["A learned potential took the relaxation's first steps, and DFT finished it. No distortion of lower symmetry was looked for, except any that an order of spins or orbitals brings, so the crystal may be unstable against one.", "The values with spin–orbit coupling rest on a further run, with no atom moved and the spins started along c. All the others leave it out.", "The hull is built from a list of measured and predicted phases of these elements, in the same method. Most of those were relaxed by a learned potential and then loosely by DFT, which in a few left the potential's cell as it was.", "In our tests the cohesive energies of 22 transition metals missed by 0.4 eV per atom on average, and a compound carries its elements' errors in proportion.", "The states at the Fermi level are averaged over about 0.1 eV.", "A label such as Ba1 counts that element's sites, in the structure's order.", "The formation energy is relative to bcc Ba, fcc Sr (ferromagnetic in r²SCAN, unlike the real metal; the moments lower that metal by about 8 meV per Sr atom) and fcc Au.", "Our list of phases has no other structure of this formula, so none was compared.", "r²SCAN can give a metal moments that are too large, or that the real one lacks, and can choose the wrong order."], "caution": "Some of these results are doubtful; see the notes after them.", "values": {"formation_energy_eV_per_atom": -0.343, "energy_above_hull_meV_per_atom": 18, "cohesive_energy_eV_per_atom": 2.58, "band_gap_eV": 0.0, "states_at_fermi_level_per_eV_per_atom": 0.79, "unenhanced_sommerfeld_coefficient_mJ_per_K2_per_mol_of_atoms": 1.86, "density_g_per_cm3": 4.19, "volume_Å3_per_atom": 53.27, "magnetic_order": "ferromagnetic", "kind_of_order_is_decided_in_this_method": false, "net_moment_μB_per_formula_unit": 0.05, "formation_energy_with_spin_orbit_eV_per_atom": -0.343, "band_gap_with_spin_orbit_eV": 0.0, "states_at_fermi_level_with_spin_orbit_per_eV_per_atom": 0.79, "dimensions_of_bonding": 3, "is_polar": false, "nearest_neighbours_Å": {"Sr–Au": 3.11, "Ba–Au": 3.23, "Ba–Ba": 4.47}, "neighbours": {"Ba1": "8 Ba (2 at 4.47, 2 at 4.53 and 4 at 4.64 Å) and 4 Sr at 4.59 Å [cuboctahedron]", "Ba2": "2 Au at 3.24 Å (89° apart) and 7 Ba at 4.47 to 4.64 Å", "Ba3": "1 Au at 3.23 Å, 6 Sr at 4.46 to 4.56 Å and 6 Ba (2 at 4.52 and 4 at 4.64 Å)", "Sr1": "4 Au at 3.19 Å [square]", "Sr2": "1 Au at 3.11 Å, 10 Ba at 4.46 to 4.60 Å and 2 Sr at 4.51 Å", "Au": "3 Sr (1 at 3.11 and 2 at 3.19 Å) and 3 Ba (1 at 3.23 and 2 at 3.24 Å)"}, "lowest_mixture_of_other_formulas": [{"formula": "Sr7Au3", "space_group": "P6_3mc", "share_of_atoms": 0.376, "formation_energy_eV_per_atom": -0.537, "structure_is_from": "the Materials Project"}, {"formula": "Ba3Au", "space_group": "P6_322", "share_of_atoms": 0.349, "formation_energy_eV_per_atom": -0.436, "structure_is_from": "our own calculations"}, {"formula": "Ba13Sr2", "space_group": "P-1", "share_of_atoms": 0.275, "formation_energy_eV_per_atom": -0.022, "structure_is_from": "Alexandria"}], "energy_above_that_mixture_meV_per_atom": 18}, "structure": {"cell": {"a": 13.033, "b": 18.042, "c": 9.062}, "sites": [["Ba", "4a", 0, 0, 0.25], ["Ba", "8g", 0, 0.2477, 0.25], ["Ba", "8j", 0.2412, 0.3762, 0], ["Sr", "4b", 0.5, 0, 0.25], ["Sr", "8j", 0.2546, 0.1234, 0], ["Au", "8j", 0.0065, 0.624, 0]], "relaxed_in": "r²SCAN", "before_relaxation": {"source": "a calculated one from the Alexandria database", "space_group": "Ibam", "cell": {"a": 12.765, "b": 18.176, "c": 9.101}, "sites": [["Ba", "4a", 0, 0, 0.25], ["Ba", "8g", 0, 0.2493, 0.25], ["Ba", "8j", 0.2479, 0.3775, 0], ["Sr", "4b", 0.5, 0, 0.25], ["Sr", "8j", 0.25, 0.1232, 0], ["Au", "8j", 0.0059, 0.6229, 0]]}}, "notes_on_the_results": {"notes": ["The relaxed crystal is itself among the listed phases, one from Alexandria.", "The magnetic order is undecided, since no order with opposed spins was tried."]}, "run_times": {"relaxation_and_ground_state": ["The learned potential PET-MAD, first guess at the structure, which DFT may not use (20 atoms): 11 s on 4 vCPUs (AMD EPYC).", "r²SCAN single point, 2 runs (20 atoms): 27 s (32 k-points, light settings) and 1.8 min (16 k-points, spin-polarised) on 4 vCPUs (AMD EPYC).", "r²SCAN single point, 2 runs (20 atoms, 32 k-points, spin-polarised, light settings): 37 to 54 s each on 16 vCPUs (AMD EPYC).", "r²SCAN relaxation, 4 runs (20 atoms): from 27 s (32 k-points, 5 steps) to 4.4 min (96 k-points, spin-polarised, 4 steps) on 16 vCPUs (AMD EPYC), summing to 7.3 min.", "r²SCAN single point with band energies (20 atoms, 96 k-points, bands at 65 k-points, spin-polarised): 3.6 min on 16 vCPUs (AMD EPYC).", "r²SCAN single point with density of states (20 atoms, 32 k-points, 256-point k-mesh for the density of states, spin-polarised): 98 s on 16 vCPUs (AMD EPYC).", "r²SCAN+SOC single point with density of states (20 atoms, 32 k-points, 256-point k-mesh for the density of states): 5.8 min on 16 vCPUs (AMD EPYC).", "Together these used 5.5 vCPU-hours."]}}